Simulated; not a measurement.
{"reaction": "TaCl4(dmae) → TaCl4 + dmae", "what": "Loss of dmae from tetrachloro(2-dimethylaminoethoxo)tantalum as a radical, in the gas", "ligands": {"dmae": "2-dimethylaminoethoxo"}, "about": "Each species is calculated as one uncharged molecule in vacuum, in its lowest form found, whatever its form in a real solid, liquid or vapour. Molecules are chosen to fill series, and some have never been made.", "series": ["Loss of X from TaCl4X as a radical, in the gas"], "method": {"program": "The DFT code, in Gaussian basis sets, with all electrons and scalar relativity (X2C).", "structures": "Shapes, conformers and spins were searched with the learned potential OrbMol-v2. The lowest few of each spin were then relaxed in PBE0-D3(BJ), which also gave the harmonic vibrations. That used x2c-TZVPPall on C and H, and the energies' basis on other atoms.", "energies": "Single points on those structures, each with a search for lower electronic states, in x2c-TZVPPall (quadruple zeta from K on) with added diffuse functions, and with no counterpoise correction. Open shells are unrestricted, and so is a singlet where that lowers it. Each species has the spin that is lowest in ωB97M-V, which is the main method. ωB97M(2) is a double hybrid. Its second-order term can fail badly for a partly filled d shell, above all in the first row.", "CCSD(T)": "On restricted Hartree–Fock orbitals, in x2c-TZVPPall, plus MP2's change on going to x2c-QZVPPall with added diffuse functions. Hf to Hg instead have cc-pwCVTZ-PP and cc-pwCVQZ-PP, with core potentials. The valence is correlated, with any shells just under it, and the rest is frozen. It isn't extrapolated to a complete basis.", "thermal_terms": "An ideal gas at 1 bar, of rigid rotors with PBE0-D3(BJ)'s unscaled harmonic vibrations. The entropy of modes under about 100 cm⁻¹ is damped by Grimme's formula. Only one conformer counts, so entropies and free energies of floppy molecules are rough. All the methods share these terms, and the spin–orbit shift.", "charges_and_bond_orders": "Intrinsic charges and spin populations come from the DFT code's own form of intrinsic atomic orbitals, and bond orders are Wiberg–Mayer indices in similar orbitals.", "spin_orbit_coupling": "Its shift is that of self-consistent two-component PBE0, in a triple-zeta basis with spin–orbit core potentials on heavy atoms. A light degenerate radical has its first-order lowering instead, and a free F, Cl or Br atom has its hydride's shift plus that lowering (an atom's from the DFT code's built-in PBE atom)."}, "check_against_measurements": "This reaction counts as unchecked, as the check had too few cases like it. On 30 measured transition metals' bond enthalpies (nearly all to F, Cl or methyl, and none of them to Zr or Hf), ωB97M-V is off by a mean of 18 kJ/mol (4.8%), and passes the marks that were set beforehand.", "check_of_the_search": "Of 139 random reactions that were searched again, with 2.5 times the effort and other random starts, 0 of 263 species and 2 of 32 saddles came out over 4 kJ/mol lower. The largest fall in a barrier was 41 kJ/mol (13%). The reaction enthalpies moved by a mean of 0.1 kJ/mol (0.04%). That leaves out 1 whose repeat hadn't ended.", "doubts": ["Some of these results are doubtful; see the notes after them."], "products_less_reactants": {"enthalpy_at_298_K_kJ_per_mol": {"ωB97M-V": 463.2, "PBE0-D3(BJ)": 441.4, "r²SCAN-D4": 433.9, "ωB97M(2)": 489.9, "CCSD(T)": 496.5}, "agreement": "The 5 values agree on its sign. They span 63 kJ/mol, or 14% of ωB97M-V's.", "its_parts_kJ_per_mol": {"ωB97M-V electronic energy": 482.2, "spin–orbit shift": -3.3, "PBE0-D3(BJ) zero-point energy": -19.2, "heating to 298 K": 3.6}, "PBE0-D3(BJ)_entropy_at_298_K_J_per_mol_K": 228, "ωB97M-V_Gibbs_energy_at_1_bar_kJ_per_mol": {"298 K": 395, "500 K": 349, "700 K": 305}, "D3(BJ)_dispersion's_part_of_PBE0's_value_kJ_per_mol": 34.4}, "the_broken_bond_in_PBE0-D3(BJ)": {"ligand": "dmae", "binds": "by 2 of its 2 possible donor atoms", "distances_Å": {"Ta–O": 1.87, "Ta–N": 2.471}, "sum_of_those_bonds'_orders": 1.36, "ligand's_intrinsic_charge_e": -0.04, "ligand's_Bader_charge_e": -0.39, "electronic_energy_to_part_the_unrelaxed_fragments_kJ_per_mol": 614, "their_relaxation_afterwards_kJ_per_mol": {"the rest": -112, "the ligand": -41}}, "ceilings_on_the_rate": {"method": "A rough ceiling, as no path was searched: the equilibrium constant, times the rate at which the two products would rejoin if every collision of hard spheres 5 Å across did so, and at most kT/h. A barrier to rejoining, a change of spin or the need to line up makes the real rate lower, perhaps by powers of ten. It's the forward rate alone, in the high-pressure limit, so a small molecule at a reactor's pressure can be far slower, and a surface far faster. The rates aren't checked against measurements, and an error of 10 kJ/mol changes one 8-fold at 300 °C. The methods share their entropies, whose error can be tenfold too, and isn't in the spread.", "200 °C": {"log10_of_the_rate_per_s": {"ωB97M-V": -29.6, "PBE0-D3(BJ)": -27.2, "r²SCAN-D4": -26.3, "ωB97M(2)": -32.5, "CCSD(T)": -33.2}, "spread_across_methods_in_powers_of_ten": 6.9, "in_ωB97M-V": {"set_by": "the products' parting", "ΔH_kJ_per_mol": 462, "log10_of_the_prefactor_of_exp(−ΔH/RT)_per_s": 21.4}}, "300 °C": {"log10_of_the_rate_per_s": {"ωB97M-V": -20.7, "PBE0-D3(BJ)": -18.7, "r²SCAN-D4": -18.0, "ωB97M(2)": -23.1, "CCSD(T)": -23.7}, "spread_across_methods_in_powers_of_ten": 5.7, "in_ωB97M-V": {"set_by": "the products' parting", "ΔH_kJ_per_mol": 461, "log10_of_the_prefactor_of_exp(−ΔH/RT)_per_s": 21.3}}, "400 °C": {"log10_of_the_rate_per_s": {"ωB97M-V": -14.5, "PBE0-D3(BJ)": -12.8, "r²SCAN-D4": -12.2, "ωB97M(2)": -16.6, "CCSD(T)": -17.1}, "spread_across_methods_in_powers_of_ten": 4.9, "in_ωB97M-V": {"set_by": "the products' parting", "ΔH_kJ_per_mol": 460, "log10_of_the_prefactor_of_exp(−ΔH/RT)_per_s": 21.2}}}, "species": [{"species": "TaCl4(dmae)", "name": "tetrachloro(2-dimethylaminoethoxo)tantalum", "formula": "C4H10Cl4NOTa", "spin": "singlet", "starts_relaxed": {"by the learned potential": 24, "by DFT, until clearly higher": 1}, "in_PBE0-D3(BJ)": {"bonds_to_the_centre": [{"ligand": "Cl", "count": 2, "distances_Å": {"Ta–Cl": 2.355}, "bond_order": 0.83, "relaxed_force_constant_N_per_m": 181, "ligand's_intrinsic_charge_e": -0.38}, {"ligand": "Cl", "count": 1, "distances_Å": {"Ta–Cl": 2.337}, "bond_order": 0.88, "relaxed_force_constant_N_per_m": 207, "ligand's_intrinsic_charge_e": -0.37}, {"ligand": "Cl", "count": 1, "distances_Å": {"Ta–Cl": 2.278}, "bond_order": 1.03, "relaxed_force_constant_N_per_m": 259, "ligand's_intrinsic_charge_e": -0.26}, {"ligand": "dmae", "count": 1, "binds": "by 2 of its 2 possible donor atoms", "distances_Å": {"Ta–O": 1.87, "Ta–N": 2.471}, "sum_of_those_bonds'_orders": 1.36, "ligand's_intrinsic_charge_e": -0.04}], "angles_degrees": {"Cl–Ta–Cl": [87, 89, 92, 94, 104, 174], "Cl–Ta–N": [82, 84, 90, 173], "Cl–Ta–O": [89, 92, 101, 154], "N–Ta–O": [73]}, "centre's_charge_e": {"intrinsic": 1.43, "Bader": 2.73}, "dipole_moment_D": 6.67, "highest_filled_level_eV": -8.17, "orbital_gap_eV": 5.34, "zero_point_energy_kJ_per_mol": 400.2, "entropy_at_298_K_J_per_mol_K": 509, "strongest_harmonic_infrared_bands_[cm⁻¹,km/mol]": [[339, 154], [392, 96], [588, 93], [1150, 243], [3048, 79]], "atoms_Å": "Ta 0.000 0.000 0.000; Cl 1.525 -1.528 0.940; Cl -1.673 1.321 -0.994; Cl -1.632 -0.746 1.498; Cl 0.963 1.768 1.066; O 0.922 0.004 -1.627; C 0.752 -0.787 -2.767; C 0.287 -2.142 -2.286; N -0.782 -1.959 -1.288; C -0.937 -3.204 -0.522; C -2.065 -1.696 -1.961; H 0.024 -0.302 -3.426; H 1.698 -0.867 -3.306; H -0.057 -2.776 -3.111; H 1.117 -2.641 -1.786; H -1.746 -3.087 0.195; H -1.174 -4.029 -1.202; H -0.019 -3.424 0.017; H -2.823 -1.476 -1.212; H -1.984 -0.840 -2.624; H -2.365 -2.579 -2.535"}}, {"species": "TaCl4", "name": "tantalum tetrachloride", "formula": "Cl4Ta", "spin": "doublet", "⟨S²⟩_in_ωB97M-V": 0.752, "starts_relaxed": {"by the learned potential": 16, "by DFT, until clearly higher": 5}, "in_PBE0-D3(BJ)": {"bonds_to_the_centre": [{"ligand": "Cl", "count": 4, "distances_Å": {"Ta–Cl": 2.266}, "bond_order": 1.06, "relaxed_force_constant_N_per_m": 278, "ligand's_intrinsic_charge_e": -0.29}], "angles_degrees": {"Cl–Ta–Cl": [103, 124]}, "centre's_charge_e": {"intrinsic": 1.15, "Bader": 2.23}, "centre's_intrinsic_spin_population": 0.91, "dipole_moment_D": 0.0, "highest_filled_level_eV": -5.84, "orbital_gap_eV": 2.72, "zero_point_energy_kJ_per_mol": 12.6, "entropy_at_298_K_J_per_mol_K": 382, "strongest_harmonic_infrared_bands_[cm⁻¹,km/mol]": [[107, 7], [392, 58], [406, 204]], "atoms_Å": "Ta 0.000 0.000 0.000; Cl 0.661 -1.938 -0.971; Cl 1.082 1.975 -0.246; Cl 0.254 -0.437 2.209; Cl -1.998 0.399 -0.992"}}, {"species": "dmae", "name": "2-dimethylaminoethoxyl radical", "formula": "C4H10NO", "smiles": "CN(C)CC[O]", "spin": "doublet", "⟨S²⟩_in_ωB97M-V": 0.758}], "notes_on_the_results": {"doubts": ["ωB97M-V's reaction energy is 33 kJ/mol below CCSD(T)'s 515 (both electronic), so the main value is unsure."]}, "run_times": ["search over shapes, conformers and spins, with the learned potential OrbMol-v2, 3 runs (5 to 21 atoms): 55 to 159 s each on 4 vCPUs (AMD EPYC).", "PBE0-D3(BJ) relaxations and vibrations, in the DFT code (21 atoms): 485 s on 16 vCPUs (AMD EPYC).", "single points in four functionals, with PBE0's charges and bond orders, in the DFT code (21 atoms): 238 s on 16 vCPUs (AMD EPYC).", "PBE0-D3(BJ) relaxations and vibrations, in the DFT code, 2 runs (5 to 16 atoms): 90 to 1,761 s each on 4 vCPUs (AMD EPYC).", "single points in four functionals, with PBE0's charges and bond orders, in the DFT code, 2 runs (5 to 16 atoms): 119 to 140 s each on 4 vCPUs (AMD EPYC).", "PBE0 single points without and with spin–orbit coupling, in the DFT code (21 atoms): 44 s on 8 vCPUs (AMD EPYC).", "CCSD(T) in a triple-zeta basis, and MP2 in a quadruple-zeta one, in the DFT code (21 atoms): 47 s on one H200.", "PBE0 single points without and with spin–orbit coupling, in the DFT code, 2 runs (5 to 16 atoms): 47 to 62 s each on 4 vCPUs (AMD EPYC).", "CCSD(T) in a triple-zeta basis, and MP2 in a quadruple-zeta one, in the DFT code, 2 runs (5 to 16 atoms): 214 to 837 s each on 16 vCPUs (AMD EPYC).", "PBE0-D3(BJ) single points of the two unrelaxed fragments, in the DFT code (5 atoms): 21 s on 8 vCPUs (AMD EPYC)."]}